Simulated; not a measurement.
{"subject": "Diffusion of one B adatom on Al(111)", "series": ["Adatoms on Al(111), in which the adatom changes", "B adatoms on metals' close-packed faces, in which the substrate's metal changes"], "substrate": "The cell has Al₆₄ and one adatom, in 11.28 × 11.28 Å at 60°, and is 22.4 Å high. It was cut from the fcc crystal (a = 3.990 Å in r²SCAN+rVV10), with close-packed rows along x, and its lowest 32 atoms are held. The clean slab was relaxed in each semilocal method, also from one random shake, which found nothing lower by over 0.02 eV. No other reconstruction was tried, whatever the real face does.", "method": {"r²SCAN+rVV10": "Plane-wave PAW in the DFT code, with a cutoff of 450 eV (the middle of a smooth one), 3 × 3 k-points centred on Γ, Gaussian smearing of 0.15 eV extrapolated to zero, and a dipole correction. Sites and saddles were run without spin, unless a test of each found a lower magnetic state. Each site and saddle is converged to 0.03 eV/Å on DFT's own forces, and each saddle's DFT curvature along its path is negative or nearly zero, unless a doubt says otherwise. Forces had an SCF tolerance of 1e-6 eV an atom, which is looser than the default. Each energy had the default, and the program's search for lower electronic states.", "PBEsol": "Converged in the same way at its own lattice constant (+0.6%), with a cutoff of 420 eV. Its points began at r²SCAN+rVV10's, and it had no search of its own for other sites or paths.", "RPBE": "Converged in the same way at its own lattice constant (+1.9%), with a cutoff of 420 eV. r²SCAN+rVV10's points didn't give its barriers, so it had a search of its own, from those paths.", "search": "The learned potential PET-MAD-S v1.6.0 and then PET-OMat-S v1.0.0, corrected to this case's 16 r²SCAN+rVV10 points, proposed the structures. From 6 unlike places it found 3 sites and traced 3 paths between sites. Exchange with the surface's atoms isn't covered. Every energy here is DFT's, but which sites a saddle joins, and the stability of each point in other directions, rest on that corrected potential.", "left_out": "The energies have no zero-point or thermal part, and no spin–orbit coupling. The cell is neutral, and the surface has no defects but those named."}, "known_errors": ["Against 87 measured barriers on flat faces, mostly of metals, r²SCAN+rVV10's median error is 26% (0.08 eV), more often too high than too low, which misses our mark of 20%. Between cases that share an adatom or a substrate and differ by over 0.1 eV, it has the right order in 169 of 186 pairs, with a mean error of 47% of the mean difference. The measurements have errors too, and those of different laboratories sometimes differ severalfold. On the 67 that all three have, the median errors are 25% in r²SCAN+rVV10, 26% in PBEsol and 19% in RPBE.", "Against 26 measured adsorption energies of metal atoms, nearly all on metals, r²SCAN+rVV10's median error is 26% (0.53 eV; always guessing the measured median gives 15%), and it binds too strongly in 21. That misses our mark of 10%.", "A harder search from other starts, begun on another potential, was made for 24 random cases of this sort. It changed none of 31 barriers by over 0.03 eV, and 2 more had a value in only one of the searches. Rearranged structures are only met by chance, and it met one over 0.1 eV below the usual search's lowest in 1 of those cases. In one its lowest site was 1.6 eV (20%) higher.", "In 15 random cases on flat metals, two more layers with a finer k-mesh and more vacuum changed barriers by a mean of 0.01 eV (2% of their mean size) and at most 0.03 eV, and adsorption energies by a mean of 0.04 eV (1% or less of their mean size) and at most 0.14 eV. In 1 case the larger cell gave no barrier. In one more the two cells' lowest sites were unlike structures, 2.8 eV apart.", "In 11 random cases on flat metals, a wider cell changed barriers by a mean of 0.01 eV (3% of their mean size) and at most 0.07 eV, and adsorption energies by a mean of 0.04 eV (1% of their mean size) and at most 0.11 eV. In one more the two cells' lowest sites were unlike structures, 1.1 eV apart."], "meanings": "An adsorption energy is from the clean slab and the free atom, and is negative where the atom binds. A barrier for hopping is the highest saddle on the lowest route that was found from the adatom's lowest site to a copy of it, less that site's energy. A structure counts as rearranged, and not as a site, if an atom of the slab has left its place, or if the adatom lies over 2 Å below where it would touch the slab from above (by covalent radii).", "doubts": ["Some of these results are doubtful; see the notes after them."], "energies_eV": {"barrier for hopping, in the easiest direction": {"r²SCAN+rVV10": 0.346, "PBEsol": 0.413, "RPBE": 0.356}, "adsorption energy": {"r²SCAN+rVV10": -4.61, "PBEsol": -5.059, "RPBE": -4.377}, "adsorption energy in the rearranged structure": {"r²SCAN+rVV10": -5.104}}, "agreement_between_methods": ["The barrier for hopping spans 0.067 eV among these 3 methods, or 18% of their mean size.", "The adsorption energy spans 0.682 eV among these 3 methods, or 15% of their mean size.", "They agree on the sign of each energy that more than one of them gives."], "routes_in_r²SCAN+rVV10": {"barrier for hopping, in the easiest direction": "Routes of this height span the whole plane. On the corrected potential one of them has 4 moves, of 1.4, 1.4, 0.5 and 0.5 Å, and advances by (-2.8, 0.0) Å."}, "sites_and_saddles_in_r²SCAN+rVV10": {"lowest site": {"place": "0.3 Å from a bridge", "nearest_neighbours_A": "2 Al at 1.98, 1 Al at 2.13, 1 Al at 2.35", "height_over_the_clean_slab's_outermost_atom_A": 0.38, "most_displaced_atom_of_the_slab": "Al, by 0.53 Å", "adatom's_Hirshfeld_moment_muB": 0.0, "change_in_the_work_function_eV": 0.05, "atoms_around_the_adatom_A": "B 0.00 0.00 0.00; Al 0.69 -1.83 -0.27; Al -1.24 1.52 -0.27; Al 1.84 1.06 -0.20; Al -2.01 -1.16 -0.37; Al 0.35 0.20 -2.35; Al -0.94 -2.22 -2.71; Al -2.40 0.30 -2.71; Al 3.42 -1.42 -0.40; Al 0.48 3.67 -0.40; Al 1.87 -2.19 -2.72; Al -0.97 2.72 -2.72; Al -0.99 -3.90 -0.40; Al -3.87 1.09 -0.40; Al 3.20 0.25 -2.66; Al 1.81 2.65 -2.66"}, "saddle of the hop": {"energy_over_the_lowest_site_eV": 0.346, "place": "an fcc hollow (above no atom of the second layer)", "nearest_neighbours_A": "2 Al at 2.06, 1 Al at 2.11", "height_over_the_clean_slab's_outermost_atom_A": 1.14, "most_displaced_atom_of_the_slab": "Al, by 0.24 Å", "adatom's_Hirshfeld_moment_muB": 0.0, "change_in_the_work_function_eV": 0.25, "adatom's_rough_share_of_the_motion_along_the_path": 0.42, "atoms_around_the_adatom_A": "B 0.00 0.00 0.00; Al -0.21 1.76 -1.05; Al 1.41 -1.06 -1.05; Al -1.60 -0.92 -1.02; Al 2.63 1.52 -1.12; Al -0.16 -3.41 -1.17; Al -3.03 1.57 -1.17; Al 1.24 0.72 -3.41; Al -0.14 -1.71 -3.42; Al -1.55 0.73 -3.42"}, "other site 1": {"energy_over_the_lowest_site_eV": 0.007, "place": "an hcp hollow (above an atom of the second layer)", "nearest_neighbours_A": "3 Al at 2.02, 1 Al at 2.29", "height_over_the_clean_slab's_outermost_atom_A": 0.41, "most_displaced_atom_of_the_slab": "Al, by 0.44 Å", "adatom's_Hirshfeld_moment_muB": 0.0, "change_in_the_work_function_eV": 0.08, "atoms_around_the_adatom_A": "B 0.00 0.00 0.00; Al 0.00 -2.00 -0.25; Al 1.73 1.00 -0.25; Al -1.73 1.00 -0.25; Al 0.00 0.00 -2.29; Al -2.88 -1.67 -0.44; Al 0.00 3.33 -0.44; Al 2.89 -1.67 -0.44; Al -1.40 -2.43 -2.72; Al -2.81 0.01 -2.72; Al 1.40 -2.43 -2.72; Al -1.41 2.43 -2.72; Al 2.81 0.01 -2.72; Al 1.41 2.43 -2.72"}, "other site 2": {"energy_over_the_lowest_site_eV": 0.342, "place": "an fcc hollow (above no atom of the second layer)", "nearest_neighbours_A": "3 Al at 2.07", "height_over_the_clean_slab's_outermost_atom_A": 1.17, "most_displaced_atom_of_the_slab": "Al, by 0.19 Å", "adatom's_Hirshfeld_moment_muB": 0.0, "change_in_the_work_function_eV": 0.26, "atoms_around_the_adatom_A": "B 0.00 0.00 0.00; Al -1.54 -0.89 -1.06; Al 0.00 1.78 -1.06; Al 1.54 -0.89 -1.06; Al 2.85 1.65 -1.19; Al -2.85 1.65 -1.19; Al 0.00 -3.30 -1.19; Al -1.40 0.81 -3.44; Al 0.00 -1.62 -3.44; Al 1.40 0.81 -3.44"}, "rearranged structure": {"energy_over_the_lowest_site_eV": -0.494, "place": "beneath the surface", "nearest_neighbours_A": "3 Al at 2.14, 3 Al at 2.15", "height_over_the_clean_slab's_outermost_atom_A": -1.05, "most_displaced_atom_of_the_slab": "Al, by 0.24 Å", "adatom's_Hirshfeld_moment_muB": 0.0, "change_in_the_work_function_eV": 0.07, "atoms_around_the_adatom_A": "B 0.00 0.00 0.00; Al 1.48 0.86 -1.28; Al 0.00 -1.71 -1.28; Al -1.48 0.86 -1.28; Al 1.51 -0.87 1.26; Al -1.51 -0.87 1.25; Al 0.00 1.75 1.26; Al 2.84 1.64 1.16; Al 0.00 -3.28 1.16; Al -2.84 1.64 1.16; Al 2.85 -1.64 -1.27; Al 0.00 3.29 -1.27; Al -2.85 -1.64 -1.27; Al 0.00 0.00 -3.55"}}, "in_the_other_searches": {"RPBE": {"lowest site": {"place": "an hcp hollow (above an atom of the second layer)", "nearest_neighbours_A": "3 Al at 2.05, 1 Al at 2.30", "size_of_the_adatom's_moment_muB": 0.0}, "saddle of the easiest hop": {"place": "0.2 Å from an fcc hollow (above no atom of the second layer)", "nearest_neighbours_A": "2 Al at 2.07, 1 Al at 2.13", "size_of_the_adatom's_moment_muB": 0.0}}}, "clean_surface": {"work_function_eV": {"r²SCAN+rVV10": 4.14, "PBEsol": 4.09, "RPBE": 3.94}}, "free_atom": {"moment_muB": {"r²SCAN+rVV10": 1.0, "PBEsol": 1.0, "RPBE": 1.0}}, "notes_on_the_results": {"doubts": ["The search met a structure in which the atom has gone beneath the surface, or displaced or reacted with its atoms, and which is 0.49 eV lower in r²SCAN+rVV10 and 0.35 eV lower in RPBE. So any barriers are those of a metastable adatom, and the barrier to that structure, which wasn't calculated, may be lower.", "In r²SCAN+rVV10 a path between sites that is lower than the hop leads down into a rearranged structure, on the corrected potential. It wasn't counted as a hop, so the atom may well sink or react before it hops, and no rates are given."]}, "run_times": ["r²SCAN+rVV10 relaxation of a bulk metal in the DFT code (1 atoms): 7 s on 8 vCPUs (AMD EPYC).", "r²SCAN+rVV10 relaxation of a clean slab (64 atoms): 74 s on 16 vCPUs (AMD EPYC).", "search for sites and paths on the learned potential PET-MAD-S v1.6.0 (65 atoms): 140 s on 8 vCPUs (AMD EPYC).", "r²SCAN+rVV10 single points that steer the search in the DFT code, 3 runs (65 atoms): 22 to 86 s each on 16 vCPUs (AMD EPYC 9755).", "search for sites and paths on the learned potential PET-OMat-S v1.0.0, corrected to the DFT points so far, 8 runs (65 atoms): 73 to 131 s each on 8 vCPUs (AMD EPYC).", "r²SCAN+rVV10 points that settle a minimum, and its search for lower states, in the DFT code, 4 runs (65 atoms): 120 to 292 s each on 16 vCPUs (AMD EPYC, Intel Xeon).", "r²SCAN+rVV10 points that settle a saddle, and its search for lower states, in the DFT code (65 atoms): 612 s on 16 vCPUs (Intel Xeon).", "r²SCAN+rVV10 single point of a clean slab, with the search for lower states, in the DFT code (64 atoms): 85 s on 16 vCPUs (AMD EPYC).", "r²SCAN+rVV10 states of a free atom in the DFT code (1 atoms): 117 s on 8 vCPUs (AMD EPYC).", "PBEsol relaxation of a bulk metal in the DFT code (1 atoms): 5 s on 8 vCPUs (AMD EPYC).", "PBEsol relaxation of a clean slab, 2 runs (64 atoms): 7 to 40 s each on 16 vCPUs (AMD EPYC).", "PBEsol single point of a clean slab, with the search for lower states, in the DFT code (64 atoms): 60 s on 16 vCPUs (AMD EPYC).", "PBEsol states of a free atom in the DFT code (1 atoms): 43 s on 8 vCPUs (AMD EPYC).", "PBEsol points that settle a minimum, and its search for lower states, in the DFT code, 2 runs (65 atoms): 78 to 79 s each on 16 vCPUs (Intel Xeon).", "PBEsol points that settle a saddle, and its search for lower states, in the DFT code (65 atoms): 88 s on 16 vCPUs (AMD EPYC).", "RPBE relaxation of a bulk metal in the DFT code (1 atoms): 6 s on 8 vCPUs (AMD EPYC).", "RPBE relaxation of a clean slab, 2 runs (64 atoms): 7 to 44 s each on 16 vCPUs (AMD EPYC).", "RPBE single point of a clean slab, with the search for lower states, in the DFT code (64 atoms): 57 s on 16 vCPUs (AMD EPYC).", "RPBE states of a free atom in the DFT code (1 atoms): 189 s on 8 vCPUs (Intel Xeon).", "RPBE points that settle a minimum, and its search for lower states, in the DFT code, 4 runs (65 atoms): 75 to 137 s each on 16 vCPUs (AMD EPYC, Intel Xeon).", "RPBE points that settle a saddle, and its search for lower states, in the DFT code (65 atoms): 92 s on 16 vCPUs (AMD EPYC).", "RPBE single points that steer the search in the DFT code (65 atoms): 58 s on 16 vCPUs (Intel Xeon)."]}